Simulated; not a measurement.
{"material": "amorphous SiO₂/largely crystalline HfO₂ with an oxide layer of 75% Ce and 25% Nb", "family": "dipole layers between amorphous silica and largely crystalline hafnia", "design": {"dopant": "Nb", "codopant": "Ce", "share": 75}, "added_cations_1e14_per_cm2": {"Ce": 5.44, "Nb": 1.81}, "method": "Learned potentials made this structure. NEP89 quenched the two films, and PET-MAD relaxed them, and then, with every mass set to 25 u, melted the middle of the stack at 5000 K, held it at 3200 K for 4.5 ps, cooled it to 1400 K in 9 ps and then to 100 K, and relaxed it. r²SCAN at 500 eV (PAW, Γ point, dipole correction) then relaxed it for up to 12 steps, towards 0.12 eV/Å. Atoms tagged 0 stayed where the potentials put them, and those tagged 2 moved as one body. The undoped stacks' and crystalline oxides' values were calculated beforehand in the DFT code, with the same PAW files. A threshold shift is the vacuum step of a blank, which is the same stack with a layer of HfO₂, less this stack's.", "check_against_measurements": "This method missed its check: for six elements, differences between mean shifts were 0.32 V off, where 0.25 was allowed and predicting no change gives 0.44. That supports a large change's direction, and not its size. The other quantities are unchecked. No measured shift was compared for Ce. No measured shift was compared for Nb.", "limits": "There is no silicon channel, gate metal or fixed charge, and the layer was put at the interface by hand. The potentials have no explicit long-range electrostatics. PET-MAD's energies favour large dipoles more than r²SCAN's do, so it probably exaggerates differences between layers. The slab's free faces can set its gap. The melt's height is fixed by an assumed volume for each oxide, which the added thickness mostly repeats.", "note": "This is one small glass. Its step scatters from glass to glass by 0.6 to 1.2 V, depending on the layer, so only the mean of many is a prediction. A state's shares are as the DFT code divides it among the atoms, and another division would give other shares.", "zero_of_the_shifts": "The blank only adds HfO₂ to HfO₂, which should shift nothing, yet its vacuum step lies 0.26 ± 0.05 V from that of the stack with no layer, for an unknown cause. So the zero of these shifts is unsure by about that much, and those from the blank were mostly more negative than the measured ones.", "threshold_shift_of_all_cells_V": {"mean": -0.548, "standard_error": 0.058, "cells": 121, "mean_from_the_stack_with_no_layer": -0.285}, "r2SCAN": {"vacuum_step_hafnia_less_silica_eV": -0.778, "slab_gap_eV": 0.995, "highest_filled_state_shares": {"O": 0.95, "Si": 0.0, "Hf": 0.05, "Ce": 0.0, "Nb": 0.0}, "lowest_empty_state_shares": {"O": 0.04, "Si": 0.0, "Hf": 0.0, "Ce": 0.96, "Nb": 0.0}, "threshold_shift_V": -0.22, "largest_force_left_eV_per_angstrom": 0.067, "dopants": {"Ce": {"effective_coordination_number": 4.52, "oxygen_bond_angstrom": 2.207, "share_of_its_oxygens_on_Si": 0.53, "share_of_its_oxygens_on_Hf": 0.4}, "Nb": {"effective_coordination_number": 5.29, "oxygen_bond_angstrom": 1.964, "share_of_its_oxygens_on_Si": 0.18, "share_of_its_oxygens_on_Hf": 0.73}}, "Si_O_Si_bridges": 41, "oxygens_on_one_Si": 15, "O_O_bonds": 0}, "structure_from_the_learned_potentials": {"cell_angstrom": [10.5, 10.5, 30.0], "elements": "O O Si Si Si Si O Si O O O Si O O O O O O O O Si Si Si Si O O O O O O O Si O O O O O O Si O Si O O O Si Si Si Si O O Si Si Si O O O Si O O O O O O Si Si Si O O O O O O Hf O O O Hf O Hf O O Hf Hf O Hf O O O O Hf O Hf Hf O O O O O O O O O O O O O O O O Hf O O Hf Hf O Hf O O O O Hf Hf Hf O Hf Hf Hf Hf O O O O O O Hf O O O O Hf Hf O O Hf O Ce O O O O O O O Nb Ce O O Ce O O O O Ce Nb O O Ce Ce O", "tags": "0100001111100111010100100100001000100110110110111110111110110001001100001121112222212221222111221122212121111112122221121212122112112221121121211111111111111111111111111", "positions_angstrom": [[1.488, 1.186, 7.14], [3.71, 1.256, 10.366], [5.208, 3.607, 6.484], [2.001, 6.512, 8.705], [0.108, 1.765, 7.835], [2.524, 10.424, 6.914], [9.997, 3.189, 11.714], [9.648, 9.99, 12.237], [4.625, 2.876, 12.231], [1.345, 10.251, 14.83], [0.559, 0.475, 18.865], [10.142, 4.735, 8.134], [2.964, 9.984, 8.433], [10.431, 8.8, 9.944], [4.594, 9.342, 10.16], [0.03, 8.649, 12.494], [0.076, 7.246, 5.341], [8.313, 7.264, 10.032], [6.92, 10.474, 6.353], [7.355, 1.667, 12.893], [5.449, 0.636, 6.687], [6.545, 5.991, 6.626], [4.184, 5.734, 11.719], [3.738, 6.014, 6.349], [5.057, 3.62, 8.101], [6.652, 3.803, 10.096], [7.717, 6.801, 5.87], [5.443, 2.107, 6.007], [2.614, 6.814, 5.517], [1.752, 9.341, 5.982], [2.102, 7.211, 10.118], [5.653, 4.68, 9.164], [9.348, 0.839, 7.325], [1.266, 7.563, 7.709], [1.921, 2.608, 11.526], [9.539, 5.99, 7.314], [3.376, 6.123, 7.934], [4.961, 9.497, 12.646], [9.054, 5.935, 10.652], [9.103, 8.836, 6.456], [2.84, 0.212, 14.506], [0.287, 1.843, 9.439], [10.342, 3.314, 7.354], [0.101, 0.641, 11.693], [5.395, 5.357, 14.514], [9.23, 7.217, 6.27], [3.423, 1.914, 11.836], [7.837, 0.94, 14.229], [4.545, 5.223, 10.23], [9.224, 4.78, 9.49], [0.426, 2.066, 11.037], [4.172, 0.146, 9.312], [3.946, 8.823, 11.551], [8.2, 5.355, 11.883], [0.039, 6.462, 11.248], [2.32, 8.885, 11.727], [0.946, 8.019, 11.084], [7.96, 9.428, 8.55], [3.034, 0.86, 13.029], [8.372, 9.62, 11.254], [6.523, 4.466, 6.058], [3.907, 4.44, 5.921], [3.986, 0.092, 6.167], [8.774, 8.805, 9.855], [1.427, 7.761, 6.092], [8.323, 10.082, 7.123], [6.633, 4.357, 14.802], [4.503, 7.311, 11.73], [5.176, 6.732, 6.159], [1.083, 5.178, 8.745], [6.45, 5.825, 8.277], [5.37, 0.556, 8.306], [7.619, 1.48, 20.421], [3.811, 8.739, 20.129], [7.544, 4.241, 22.837], [7.799, 5.122, 18.98], [7.507, 6.459, 20.454], [9.155, 2.864, 20.797], [7.545, 8.022, 24.216], [0.549, 6.775, 22.635], [4.044, 4.246, 22.847], [5.795, 5.357, 23.12], [4.043, 8.024, 24.222], [9.398, 0.256, 20.918], [5.795, 0.113, 23.129], [0.545, 4.245, 22.846], [9.294, 1.476, 24.609], [6.322, 2.66, 19.591], [2.294, 1.48, 24.616], [4.044, 2.776, 24.24], [5.795, 1.478, 24.606], [0.361, 6.852, 20.49], [4.211, 6.776, 20.447], [3.861, 9.493, 14.995], [2.295, 9.173, 24.653], [2.294, 3.925, 24.659], [2.244, 5.93, 20.828], [9.598, 9.093, 17.074], [9.291, 3.921, 24.658], [0.547, 9.499, 22.836], [4.037, 1.527, 22.653], [5.45, 9.083, 17.269], [2.293, 6.73, 24.6], [5.01, 3.638, 17.105], [7.543, 1.523, 22.651], [2.111, 0.478, 20.976], [8.189, 7.922, 14.274], [5.761, 5.588, 21.044], [3.776, 3.851, 19.95], [4.557, 2.524, 18.759], [8.982, 7.861, 20.033], [4.032, 6.775, 22.636], [9.52, 9.554, 19.018], [0.546, 8.023, 24.221], [5.797, 9.169, 24.648], [2.295, 0.119, 23.134], [7.545, 9.496, 22.83], [10.213, 5.616, 14.201], [6.104, 7.746, 19.79], [4.043, 9.5, 22.836], [3.154, 3.377, 16.013], [0.544, 2.776, 24.241], [5.636, 9.652, 19.378], [9.296, 6.726, 24.588], [0.456, 1.61, 20.575], [9.294, 5.356, 23.12], [2.294, 5.363, 23.125], [2.37, 9.928, 19.233], [3.935, 4.886, 14.95], [5.798, 3.922, 24.659], [0.336, 5.678, 18.851], [4.111, 0.489, 18.764], [5.793, 6.728, 24.587], [0.546, 1.528, 22.654], [7.544, 2.774, 24.237], [9.438, 4.366, 17.053], [0.807, 3.38, 19.68], [9.293, 9.166, 24.646], [7.605, 10.338, 19.039], [0.412, 5.176, 16.008], [9.296, 0.113, 23.129], [2.608, 8.88, 17.466], [7.543, 6.769, 22.632], [2.282, 4.629, 18.952], [5.402, 5.374, 12.819], [7.333, 3.306, 16.808], [9.053, 10.431, 13.713], [3.599, 1.344, 15.523], [1.149, 7.142, 15.805], [6.647, 10.375, 14.77], [3.648, 6.341, 18.583], [8.234, 1.91, 15.425], [5.994, 0.233, 21.004], [9.408, 4.096, 19.235], [0.796, 4.616, 12.793], [5.444, 6.916, 14.981], [1.382, 3.706, 14.925], [6.862, 3.593, 12.156], [0.891, 8.561, 19.688], [9.342, 5.472, 20.995], [2.641, 2.811, 17.858], [2.733, 5.37, 12.264], [6.503, 8.233, 13.396], [5.244, 10.476, 16.108], [8.63, 2.491, 18.476], [5.985, 1.341, 17.052], [10.304, 8.709, 15.178], [3.361, 7.305, 16.567], [2.236, 5.093, 16.93]]}, "structure_after_r2SCAN": {"cell_angstrom": [10.5, 10.5, 30.0], "elements": "O O Si Si Si Si O Si O O O Si O O O O O O O O Si Si Si Si O O O O O O O Si O O O O O O Si O Si O O O Si Si Si Si O O Si Si Si O O O Si O O O O O O Si Si Si O O O O O O Hf O O O Hf O Hf O O Hf Hf O Hf O O O O Hf O Hf Hf O O O O O O O O O O O O O O O O Hf O O Hf Hf O Hf O O O O Hf Hf Hf O Hf Hf Hf Hf O O O O O O Hf O O O O Hf Hf O O Hf O Ce O O O O O O O Nb Ce O O Ce O O O O Ce Nb O O Ce Ce O", "tags": "0100001111100111010100100100001000100110110110111110111110110001001100001121112222212221222111221122212121111112122221121212122112112221121121211111111111111111111111111", "positions_angstrom": [[1.488, 1.186, 7.14], [3.7, 1.311, 10.299], [5.208, 3.607, 6.484], [2.001, 6.512, 8.705], [0.108, 1.765, 7.835], [2.524, 10.424, 6.914], [9.942, 3.15, 11.704], [9.664, 9.984, 12.214], [4.582, 2.883, 12.23], [1.268, 10.308, 14.704], [0.525, 0.419, 18.689], [10.142, 4.735, 8.134], [2.964, 9.984, 8.433], [10.442, 8.79, 9.924], [4.592, 9.374, 10.194], [0.036, 8.636, 12.467], [0.076, 7.246, 5.341], [8.304, 7.273, 10.029], [6.92, 10.474, 6.353], [7.276, 1.573, 12.819], [5.449, 0.636, 6.687], [6.545, 5.991, 6.626], [4.154, 5.694, 11.676], [3.738, 6.014, 6.349], [5.057, 3.62, 8.101], [6.663, 3.836, 10.112], [7.717, 6.801, 5.87], [5.443, 2.107, 6.007], [2.614, 6.814, 5.517], [1.752, 9.341, 5.982], [2.098, 7.204, 10.118], [5.653, 4.68, 9.164], [9.348, 0.839, 7.325], [1.266, 7.563, 7.709], [1.891, 2.624, 11.504], [9.539, 5.99, 7.314], [3.376, 6.123, 7.934], [5.014, 9.38, 12.665], [9.039, 5.94, 10.647], [9.103, 8.836, 6.456], [2.784, 0.207, 14.396], [0.27, 1.838, 9.435], [10.342, 3.314, 7.354], [0.132, 0.615, 11.666], [5.423, 5.367, 14.439], [9.23, 7.217, 6.27], [3.398, 1.924, 11.777], [7.782, 0.861, 14.16], [4.491, 5.156, 10.196], [9.227, 4.786, 9.495], [0.406, 2.057, 11.028], [4.172, 0.146, 9.312], [3.964, 8.78, 11.56], [8.172, 5.397, 11.884], [0.029, 6.458, 11.238], [2.34, 8.83, 11.759], [0.955, 8.011, 11.073], [7.96, 9.428, 8.55], [3.03, 0.788, 12.895], [8.387, 9.621, 11.23], [6.523, 4.466, 6.058], [3.907, 4.44, 5.921], [3.986, 0.092, 6.167], [8.79, 8.804, 9.833], [1.427, 7.761, 6.092], [8.323, 10.082, 7.123], [6.601, 4.304, 14.722], [4.517, 7.261, 11.625], [5.176, 6.732, 6.159], [1.083, 5.178, 8.745], [6.45, 5.825, 8.277], [5.37, 0.556, 8.306], [7.593, 1.436, 20.231], [3.787, 8.704, 19.952], [7.513, 4.206, 22.652], [7.775, 5.037, 18.801], [7.478, 6.39, 20.271], [9.119, 2.841, 20.652], [7.514, 7.986, 24.031], [0.518, 6.74, 22.45], [4.013, 4.211, 22.662], [5.764, 5.322, 22.936], [4.012, 7.989, 24.037], [9.351, 0.224, 20.731], [5.764, 0.078, 22.944], [0.513, 4.21, 22.662], [9.263, 1.441, 24.424], [6.351, 2.607, 19.252], [2.262, 1.445, 24.431], [4.013, 2.741, 24.055], [5.764, 1.443, 24.422], [0.335, 6.805, 20.32], [4.205, 6.767, 20.304], [3.746, 9.456, 14.9], [2.264, 9.138, 24.468], [2.263, 3.89, 24.475], [2.225, 5.878, 20.651], [9.553, 8.966, 16.958], [9.26, 3.886, 24.473], [0.516, 9.464, 22.652], [4.006, 1.492, 22.468], [5.394, 8.982, 17.11], [2.262, 6.695, 24.415], [4.969, 3.563, 16.989], [7.512, 1.488, 22.466], [2.091, 0.447, 20.779], [8.311, 7.93, 14.172], [5.735, 5.531, 20.854], [3.729, 3.704, 19.848], [4.5, 2.42, 18.627], [8.96, 7.79, 19.859], [4.001, 6.74, 22.451], [9.483, 9.498, 18.877], [0.515, 7.988, 24.036], [5.765, 9.134, 24.463], [2.263, 0.084, 22.949], [7.513, 9.46, 22.645], [10.121, 5.562, 14.189], [6.087, 7.707, 19.65], [4.012, 9.465, 22.652], [3.176, 3.366, 15.898], [0.513, 2.741, 24.056], [5.613, 9.596, 19.204], [9.264, 6.691, 24.404], [0.426, 1.555, 20.398], [9.263, 5.321, 22.936], [2.263, 5.328, 22.94], [2.325, 9.869, 19.059], [3.95, 5.024, 14.965], [5.766, 3.887, 24.474], [0.33, 5.638, 18.661], [4.072, 0.398, 18.538], [5.762, 6.694, 24.402], [0.515, 1.493, 22.469], [7.513, 2.739, 24.052], [9.446, 4.231, 16.97], [0.795, 3.341, 19.549], [9.262, 9.131, 24.461], [7.572, 10.274, 18.867], [0.397, 5.119, 15.961], [9.265, 0.078, 22.945], [2.525, 8.778, 17.311], [7.512, 6.734, 22.448], [2.289, 4.57, 18.852], [5.384, 5.339, 12.757], [7.287, 3.194, 16.811], [9.06, 10.423, 13.671], [3.563, 1.341, 15.368], [1.172, 7.062, 15.665], [6.644, 10.246, 14.669], [3.679, 6.254, 18.45], [8.169, 1.866, 15.326], [5.938, 0.241, 20.795], [9.416, 4.052, 19.099], [0.739, 4.619, 12.756], [5.594, 6.936, 14.829], [1.388, 3.725, 14.806], [6.867, 3.554, 12.168], [0.859, 8.522, 19.559], [9.323, 5.418, 20.803], [2.612, 2.755, 17.694], [2.71, 5.372, 12.256], [6.634, 8.105, 13.2], [5.194, 10.38, 15.956], [8.686, 2.365, 18.366], [5.953, 1.26, 16.852], [10.325, 8.669, 15.08], [3.346, 7.197, 16.439], [2.235, 5.049, 16.834]]}, "run_times": ["melt and quench of 2 cells with the learned potential PET-MAD, 64 runs (169 atoms): 2,095 to 5,695 s each on 4 vCPUs (AMD EPYC, Intel Xeon).", "r²SCAN relaxation, 127 runs (169 atoms): 546 to 6,864 s each on 16 vCPUs (AMD EPYC, Intel Xeon).", "HSE06 single point, 4 runs (169 atoms): 672 to 1,962 s each on 16 vCPUs (AMD EPYC, Intel Xeon).", "r²SCAN relaxation, with no result as it passed its time limit: 21,604 s on 16 vCPUs (Intel Xeon)."]}